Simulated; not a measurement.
{"material": "amorphous SiO₂/largely crystalline HfO₂ with an oxide layer of 75% P and 25% Nd", "family": "dipole layers between amorphous silica and largely crystalline hafnia", "design": {"dopant": "P", "codopant": "Nd", "share": 25}, "added_cations_1e14_per_cm2": {"Nd": 1.81, "P": 5.44}, "method": "Learned potentials made this structure. NEP89 quenched the two films, and PET-MAD relaxed them, and then, with every mass set to 25 u, melted the middle of the stack at 5000 K, held it at 3200 K for 4.5 ps, cooled it to 1400 K in 9 ps and then to 100 K, and relaxed it. r²SCAN in our DFT code at 500 eV (PAW, Γ point, dipole correction) then relaxed it for up to 12 steps, towards 0.12 eV/Å. Atoms tagged 0 stayed where the potentials put them, and those tagged 2 moved as one body. The undoped stacks' and crystalline oxides' values were calculated beforehand in our DFT code, with the same PAW files. A threshold shift is the vacuum step of a blank, which is the same stack with a layer of HfO₂, less this stack's. The learned potential is poor for open 4f shells, so it melted La in place of Nd, and only the DFT relaxation tells the two apart. There Nd is trivalent, with its 4f electrons held in the core, so their levels are left out of the gap. In trials with P alone, no chain of bonds joined the silica to the hafnia in 3 of 16 cells. The shift of such a cell is that of two separate faces with the oxide between them, and not of a bonded gate stack.", "check_against_measurements": "This method missed its check: for six elements, differences between mean shifts were 0.32 V off, where 0.25 was allowed and predicting no change gives 0.44. That supports a large change's direction, and not its size. The other quantities are unchecked. No measured shift was compared for Nd. No measured shift was compared for P.", "limits": "There is no silicon channel, gate metal or fixed charge, and the layer was put at the interface by hand. The potentials have no explicit long-range electrostatics. PET-MAD's energies favour large dipoles more than r²SCAN's do, so it probably exaggerates differences between layers. The slab's free faces can set its gap. The melt's height is fixed by an assumed volume for each oxide, which the added thickness mostly repeats.", "note": "This is one small glass. Its step scatters from glass to glass by 0.6 to 1.2 V, depending on the layer, so only the mean of many is a prediction. A state's shares are as our DFT code divides it among the atoms, and another division would give other shares.", "caution": "Some of these results are doubtful; see the notes after them.", "zero_of_the_shifts": "The blank only adds HfO₂ to HfO₂, which should shift nothing, yet its vacuum step lies 0.26 ± 0.05 V from that of the stack with no layer, for an unknown cause. So the zero of these shifts is unsure by about that much, and those from the blank were mostly more negative than the measured ones.", "threshold_shift_of_all_cells_V": {"mean": -0.706, "standard_error": 0.099, "cells": 126, "mean_from_the_stack_with_no_layer": -0.432}, "r2SCAN": {"vacuum_step_hafnia_less_silica_eV": -1.376, "slab_gap_eV": 4.135, "highest_filled_state_shares": {"O": 0.96, "Si": 0.0, "Hf": 0.0, "P": 0.03, "Nd": 0.01}, "lowest_empty_state_shares": {"O": 0.4, "Si": 0.0, "Hf": 0.59, "P": 0.01, "Nd": 0.0}, "threshold_shift_V": -0.019, "largest_force_left_eV_per_angstrom": 0.39, "dopants": {"Nd": {"effective_coordination_number": 6.23, "oxygen_bond_angstrom": 2.426, "share_of_its_oxygens_on_Si": 0.15, "share_of_its_oxygens_on_Hf": 0.15}, "P": {"effective_coordination_number": 3.89, "oxygen_bond_angstrom": 1.54, "share_of_its_oxygens_on_Si": 0.05, "share_of_its_oxygens_on_Hf": 0.45}}, "Si_O_Si_bridges": 47, "oxygens_on_one_Si": 2, "O_O_bonds": 0}, "structure_from_the_learned_potentials": {"cell_angstrom": [10.5, 10.5, 30.0], "elements": "O O Si O Si O O O O O Si Si O O O O O O O Si O O Si O O O O O Si O O O O Si O Si O Si O O Si O O O Si O O O Si O Si Si Si Si Si O O O O O O O O O Si Si Si Si O Si O Si O O O Hf O O O O O O O Hf Hf O O O O O Hf Hf O O O O O O Hf Hf O O Hf O Hf O O Hf Hf O Hf Hf O O Hf O Hf O O Hf O O O O O O Hf O Hf O O Hf O O O Hf O Hf Hf O O Hf Hf O O O O O P O O O P O O O O Nd O O O Nd P P P O O P O O", "tags": "11101100100001111100010011001010101110101001101101000000001100000111111121221212111222211121221111211111122112211222122221212222112211121122211211111111111111111111111111", "positions_angstrom": [[1.862, 3.327, 11.715], [10.218, 4.708, 9.404], [1.898, 0.675, 9.354], [2.556, 7.418, 8.588], [0.919, 2.022, 11.638], [1.07, 9.163, 15.976], [2.048, 0.667, 7.761], [3.734, 3.728, 5.828], [1.601, 9.604, 9.692], [0.396, 8.59, 7.544], [4.088, 7.032, 8.238], [5.14, 9.681, 6.709], [4.251, 5.845, 7.151], [1.775, 0.75, 12.205], [4.421, 10.001, 10.59], [8.104, 3.994, 12.347], [0.147, 7.377, 9.773], [0.796, 5.673, 11.584], [7.866, 5.01, 7.439], [4.957, 4.532, 6.512], [5.914, 10.472, 7.911], [8.157, 0.041, 9.207], [1.022, 4.642, 8.402], [4.654, 8.32, 7.448], [6.008, 1.566, 9.916], [6.519, 8.716, 10.035], [7.579, 8.41, 7.74], [7.849, 2.363, 8.178], [8.51, 2.438, 12.284], [9.134, 9.117, 5.667], [10.094, 2.188, 12.56], [1.551, 3.405, 7.49], [7.171, 4.253, 9.81], [1.189, 8.236, 8.892], [6.287, 9.912, 12.399], [10.17, 5.996, 10.452], [4.858, 7.727, 11.88], [7.139, 3.821, 8.258], [3.49, 5.446, 11.664], [9.204, 5.132, 5.296], [2.106, 4.814, 11.138], [6.347, 9.361, 5.634], [3.873, 10.435, 6.036], [2.221, 4.844, 9.494], [5.523, 9.044, 11.268], [7.524, 7.031, 5.552], [6.118, 5.545, 11.727], [0.723, 1.571, 10.072], [2.306, 0.413, 6.178], [3.242, 1.518, 9.83], [7.704, 5.474, 5.89], [7.001, 9.549, 8.734], [0.225, 5.644, 5.683], [2.143, 3.384, 5.948], [7.676, 8.526, 6.114], [5.615, 3.677, 7.729], [6.231, 4.824, 5.484], [2.024, 1.841, 5.444], [4.819, 6.512, 9.578], [8.445, 2.0, 10.753], [0.423, 7.21, 5.227], [0.58, 5.734, 7.277], [1.295, 9.807, 5.512], [1.266, 4.502, 5.119], [0.193, 8.676, 5.952], [4.789, 6.274, 11.19], [7.521, 4.982, 11.204], [7.592, 1.511, 9.523], [8.657, 6.126, 10.984], [5.873, 0.86, 13.066], [4.789, 1.62, 12.126], [4.598, 1.108, 10.575], [9.243, 6.904, 23.046], [1.887, 8.652, 18.919], [7.493, 9.656, 24.82], [5.746, 8.368, 24.44], [2.189, 0.829, 19.548], [2.247, 4.384, 22.857], [9.422, 0.239, 19.263], [3.997, 1.974, 24.879], [1.901, 5.623, 19.014], [6.07, 2.534, 19.721], [6.049, 8.741, 16.183], [9.249, 3.125, 24.445], [0.494, 0.54, 23.346], [5.751, 4.376, 22.86], [0.499, 1.974, 24.874], [7.386, 1.591, 13.129], [0.414, 0.352, 21.257], [8.857, 2.66, 19.861], [9.244, 8.368, 24.439], [9.244, 9.356, 20.748], [3.99, 9.658, 24.814], [7.494, 7.216, 24.867], [3.784, 3.119, 20.347], [4.07, 0.297, 21.234], [3.952, 5.493, 21.219], [5.501, 0.586, 14.587], [7.495, 5.785, 23.34], [5.899, 9.279, 20.725], [7.518, 0.166, 21.131], [0.492, 5.698, 21.181], [7.576, 1.199, 19.144], [0.594, 3.099, 21.079], [2.086, 9.724, 20.8], [3.992, 7.218, 24.866], [3.995, 4.413, 24.812], [2.215, 4.388, 20.578], [0.354, 1.75, 19.554], [0.49, 9.659, 24.811], [3.993, 5.787, 23.34], [7.603, 6.616, 19.325], [9.282, 7.948, 19.293], [7.499, 1.972, 24.881], [3.995, 0.54, 23.352], [0.496, 4.415, 24.808], [0.488, 4.528, 17.589], [5.749, 9.626, 22.862], [2.246, 6.906, 23.042], [5.749, 3.122, 24.447], [2.248, 1.654, 23.058], [7.447, 8.037, 20.962], [5.744, 6.9, 23.05], [0.593, 8.353, 21.023], [2.242, 9.63, 22.856], [9.247, 4.379, 22.857], [2.248, 3.126, 24.442], [5.748, 1.651, 23.065], [4.214, 1.337, 19.542], [10.316, 2.336, 17.472], [9.246, 1.655, 23.061], [7.496, 0.537, 23.353], [7.579, 5.254, 21.116], [7.688, 9.81, 17.614], [2.304, 0.615, 14.692], [2.244, 8.37, 24.436], [1.543, 3.288, 18.8], [5.554, 4.344, 20.609], [0.494, 5.789, 23.335], [7.499, 4.412, 24.815], [9.239, 9.63, 22.86], [9.418, 4.293, 20.815], [0.564, 7.049, 19.432], [0.495, 7.219, 24.862], [9.201, 9.045, 14.875], [6.03, 5.427, 19.098], [7.728, 7.202, 17.297], [0.642, 6.689, 17.144], [0.173, 8.762, 14.861], [3.947, 8.596, 20.043], [7.801, 2.033, 17.256], [0.295, 7.156, 14.687], [3.428, 8.677, 18.536], [1.236, 4.912, 15.7], [9.15, 2.048, 15.224], [6.223, 8.195, 18.811], [0.686, 9.46, 13.506], [7.69, 0.188, 15.391], [9.104, 4.206, 16.631], [5.821, 0.14, 19.254], [3.167, 9.37, 13.175], [3.744, 9.159, 15.532], [6.905, 8.482, 17.415], [1.32, 6.458, 15.735], [2.054, 10.352, 13.436], [3.804, 7.629, 17.576], [3.728, 10.085, 17.957], [9.071, 2.687, 16.585], [9.57, 5.384, 19.047], [2.671, 6.972, 15.377]]}, "structure_after_r2SCAN": {"cell_angstrom": [10.5, 10.5, 30.0], "elements": "O O Si O Si O O O O O Si Si O O O O O O O Si O O Si O O O O O Si O O O O Si O Si O Si O O Si O O O Si O O O Si O Si Si Si Si Si O O O O O O O O O Si Si Si Si O Si O Si O O O Hf O O O O O O O Hf Hf O O O O O Hf Hf O O O O O O Hf Hf O O Hf O Hf O O Hf Hf O Hf Hf O O Hf O Hf O O Hf O O O O O O Hf O Hf O O Hf O O O Hf O Hf Hf O O Hf Hf O O O O O P O O O P O O O O Nd O O O Nd P P P O O P O O", "tags": "11101100100001111100010011001010101110101001101101000000001100000111111121221212111222211121221111211111122112211222122221212222112211121122211211111111111111111111111111", "positions_angstrom": [[2.011, 3.379, 11.71], [10.22, 4.693, 9.402], [2.002, 0.657, 9.373], [2.556, 7.418, 8.588], [1.081, 2.068, 11.682], [1.285, 10.468, 16.643], [2.048, 0.667, 7.761], [3.734, 3.728, 5.828], [1.654, 9.592, 9.691], [0.396, 8.59, 7.544], [4.088, 7.032, 8.238], [5.14, 9.681, 6.709], [4.251, 5.845, 7.151], [1.969, 0.866, 12.369], [4.469, 10.017, 10.827], [8.145, 3.981, 12.303], [0.151, 7.377, 9.772], [0.777, 5.656, 11.576], [7.866, 5.01, 7.439], [4.957, 4.532, 6.512], [5.914, 10.472, 7.911], [8.199, 0.034, 9.137], [1.022, 4.642, 8.402], [4.654, 8.32, 7.448], [6.077, 1.514, 9.946], [6.565, 8.798, 10.105], [7.579, 8.41, 7.74], [7.849, 2.363, 8.178], [8.636, 2.447, 12.286], [9.134, 9.117, 5.667], [10.229, 2.298, 12.559], [1.551, 3.405, 7.49], [7.184, 4.23, 9.812], [1.189, 8.236, 8.892], [6.402, 9.914, 12.576], [10.166, 5.995, 10.437], [4.96, 7.749, 11.966], [7.139, 3.821, 8.258], [3.48, 5.574, 11.664], [9.204, 5.132, 5.296], [2.136, 4.877, 11.128], [6.347, 9.361, 5.634], [3.873, 10.435, 6.036], [2.226, 4.873, 9.483], [5.639, 9.084, 11.409], [7.524, 7.031, 5.552], [6.118, 5.52, 11.717], [0.859, 1.554, 10.147], [2.306, 0.413, 6.178], [3.366, 1.46, 9.873], [7.704, 5.474, 5.89], [7.001, 9.549, 8.734], [0.225, 5.644, 5.683], [2.143, 3.384, 5.948], [7.676, 8.526, 6.114], [5.615, 3.677, 7.729], [6.231, 4.824, 5.484], [2.024, 1.841, 5.444], [4.841, 6.578, 9.594], [8.514, 1.921, 10.786], [0.423, 7.21, 5.227], [0.58, 5.734, 7.277], [1.295, 9.807, 5.512], [1.266, 4.502, 5.119], [0.193, 8.676, 5.952], [4.826, 6.335, 11.206], [7.528, 4.982, 11.193], [7.65, 1.49, 9.529], [8.651, 6.132, 10.959], [6.114, 0.892, 13.234], [5.03, 1.638, 12.242], [4.705, 1.11, 10.711], [9.254, 8.285, 23.974], [1.845, 10.172, 19.754], [7.504, 11.038, 25.747], [5.757, 9.749, 25.367], [2.182, 2.308, 20.484], [2.259, 5.765, 23.784], [9.379, 1.625, 20.203], [4.008, 3.355, 25.806], [2.118, 7.188, 20.11], [6.088, 3.904, 20.764], [6.02, 10.039, 17.083], [9.261, 4.506, 25.372], [0.506, 1.921, 24.273], [5.762, 5.757, 23.787], [0.51, 3.355, 25.801], [7.636, 1.63, 13.298], [0.408, 1.739, 22.173], [8.863, 4.108, 20.689], [9.255, 9.75, 25.366], [9.258, 10.725, 21.679], [4.002, 11.039, 25.742], [7.506, 8.598, 25.794], [3.754, 4.617, 20.957], [4.099, 1.744, 22.142], [3.966, 6.849, 22.19], [5.711, 0.859, 14.782], [7.506, 7.166, 24.267], [5.906, 10.72, 21.616], [7.507, 1.562, 22.046], [0.446, 7.085, 22.1], [7.57, 2.626, 20.07], [0.585, 4.459, 22.025], [2.097, 11.153, 21.702], [4.003, 8.6, 25.793], [4.006, 5.795, 25.739], [2.213, 5.825, 21.491], [0.31, 3.142, 20.475], [0.502, 11.04, 25.738], [4.005, 7.168, 24.267], [7.615, 8.025, 20.28], [9.294, 9.339, 20.231], [7.51, 3.353, 25.808], [4.007, 1.921, 24.279], [0.508, 5.796, 25.735], [0.097, 5.83, 18.395], [5.76, 11.008, 23.789], [2.257, 8.288, 23.969], [5.761, 4.503, 25.374], [2.259, 3.035, 23.985], [7.437, 9.452, 21.904], [5.756, 8.282, 23.977], [0.65, 9.746, 21.914], [2.254, 11.011, 23.784], [9.259, 5.76, 23.784], [2.259, 4.507, 25.37], [5.759, 3.032, 23.992], [4.217, 2.744, 20.409], [10.14, 3.591, 18.235], [9.257, 3.036, 23.988], [7.508, 1.918, 24.28], [7.604, 6.665, 22.045], [7.752, 11.119, 18.348], [2.667, 1.446, 14.784], [2.255, 9.752, 25.363], [1.218, 4.836, 19.684], [5.551, 5.743, 21.516], [0.505, 7.17, 24.262], [7.511, 5.794, 25.742], [9.25, 11.011, 23.787], [9.44, 5.686, 21.745], [0.631, 8.443, 20.31], [0.507, 8.6, 25.789], [9.322, 10.415, 15.77], [6.035, 6.841, 20.036], [7.718, 8.512, 18.217], [0.655, 7.952, 18.075], [0.257, 10.012, 15.664], [3.93, 10.125, 20.836], [7.604, 3.286, 18.098], [0.275, 8.403, 15.647], [3.376, 10.235, 19.333], [1.051, 6.148, 16.588], [8.873, 3.261, 16.008], [6.274, 9.62, 19.717], [0.688, 10.409, 14.186], [7.587, 1.308, 16.081], [8.846, 5.422, 17.418], [5.844, 1.546, 20.101], [3.104, 9.676, 13.903], [3.784, 10.186, 16.192], [6.929, 9.819, 18.293], [1.296, 7.669, 16.652], [2.211, 10.884, 13.832], [3.747, 9.164, 18.392], [3.708, 11.632, 18.769], [8.858, 3.885, 17.377], [9.535, 6.789, 19.935], [2.682, 8.064, 16.31]]}, "notes_on_the_results": {"known_limit": "Where our DFT code holds a lanthanide's 4f shell in the core, it uses pslibrary's PAW files with an added f projector. That projector was set by agreement with VASP, so a repeat in VASP isn't wholly independent. "}, "run_times": ["melt and quench of 2 cells with the learned potential PET-MAD, 64 runs (170 atoms): 2,519 to 5,143 s each on 4 vCPUs (AMD EPYC, Intel Xeon).", "r²SCAN relaxation in our DFT code, 127 runs (170 atoms): 147 to 1,183 s each on 16 vCPUs (AMD EPYC, Intel Xeon).", "HSE06 single point in our DFT code, 4 runs (170 atoms): 701 to 963 s each on 16 vCPUs (Intel Xeon).", "r²SCAN relaxation in our DFT code (170 atoms): 905 s on 16 vCPUs (Intel Xeon)."]}